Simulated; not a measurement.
{"fragment": "cyclo[CCCHCHCHCH]", "formula": "C6H4", "face": "Ru(0001)", "about": "Part of a network of reactions for the thermal atomic layer deposition of Ru on itself. The slab was cut from the crystal at rev-vdW-DF2's lattice (a = 2.711, c = 4.276 Å), and is 6.4 Å thick, with its lowest 50% of atoms held. In rev-vdW-DF2's tests of this slab with Cl, CO and an adatom, a finer k-mesh than the energies' moved an energy of adsorption by up to 0.01 eV (0.5%), a wider cell (where the site was the same) by 0.01 eV (0.6%), and more held layers by 0.07 eV (3.3%), where the percentages are of those energies' mean size.", "method": "Plane-wave PAW DFT. rev-vdW-DF2 made the structures and vibrations, from starts that learned potentials proposed, and r²SCAN+rVV10, optB88-vdW and RPBE are single points on those structures. optB88-vdW is close kin to rev-vdW-DF2, so their agreement shows little, and RPBE has no dispersion, so it binds large fragments too weakly. A star marks what is adsorbed. Each fragment is alone in its cell on a clean face, where a film that grows is crowded and rough. Energies are electronic, with no zero-point energy unless they say so. The slab is Ru64, with its lowest 32 atoms held, in a cell of 1.02 nm² by 25 Å, with a dipole correction. Its k-mesh is 2×2 shifted for structures and 3×3 shifted for energies, which are extrapolated from a Gaussian smearing of 0.2 eV. Each energy had a search for lower electronic states. rev-vdW-DF2's also tested for a magnet, and the other methods have spin only where it found one. Free molecules and solids were relaxed in rev-vdW-DF2 too, in cells and meshes of their own, and each method has one cutoff for them and the slab. Atoms count as bonded within 1.22 times the sum of their covalent radii plus 0.1 Å, and hollows of different stacking aren't told apart. Wavenumbers are with the slab held still, so by the reduced mass the stretch of a bond to one of its atoms is too low, by up to about half where that atom is much the lighter.", "search": "The learned potential PET-MAD relaxed 64 starts, which were made by docking it at random sites. It then tried 32 changes to the lowest. Another learned potential relaxed 96 more starts. DFT relaxed 4 of the proposed structures.", "known_errors": ["Against 9 binding energies of H, O and small molecules on Ru, Rh and Ir, derived from measurements, the mean absolute error was 0.33 eV (29% of the mean size) in rev-vdW-DF2, 0.49 (43%) in r²SCAN+rVV10, 0.33 (29%) in optB88-vdW and 0.29 (25%) in RPBE. In rev-vdW-DF2, all of them were too strong. RPBE's error is mostly that of NH₃ and two alkanes, which it binds too weakly or not at all. In rev-vdW-DF2, 7 differences between them of over 0.2 eV (0.61 on average) were 25% off, and 100% had the right sign. So rev-vdW-DF2 missed our pass mark (0.2 eV and 25%, with differences under 50% off and 85% right in sign). Trends between faces are barely tested. No measured case had a halogen, a precursor or a large ligand, or was on Mo or a compound.", "A random 75 early fragments were searched again, about three times as hard and from another seed. In rev-vdW-DF2 that found a state over 0.1 eV lower (3% of a mean formation energy) in 6 of them, by at most 0.8 eV. The larger ones among them had had about 50 to 65 starts on PET-MAD, where later ones have 112."], "first_starts_that_became_something_else_on_PET-MAD": {"cyclo[CCCCHCHCH]* + H*": 2, "CHCHCHCHCC*": 2}, "formation_energy_eV": {"reaction": "6 CH4(g) → cyclo[CCCHCHCHCH]* + 10 H2(g)", "rev-vdW-DF2": 5.86, "r²SCAN+rVV10": 6.65, "optB88-vdW": 5.83, "RPBE": 7.55, "range": "1.72 eV, 27% of their mean size (0.82 eV without RPBE)", "signs": "agree"}, "in_rev-vdW-DF2": {"bonded": "C to 2 Ru (×2)", "bonds_to_the_slab_Å": {"C1–Ru(s)": [2.08, 2.27], "C2–Ru(s)": [2.08, 2.27]}, "own_bonds_Å": {"C1–C2": 1.43, "C2–C3": 1.42, "C3–C5": 1.39, "C5–C7": 1.41, "C1–C9": 1.42, "C7–C9": 1.39}, "bader_charge_e": -0.49, "bader_charges_e": {"C1": -0.29, "C2": -0.29, "C3": -0.01, "C5": -0.01, "C7": -0.01, "C9": -0.01}, "work_function_eV": {"clean": 5.3, "with_it": 4.6}, "d_band_centre_of_the_bonded_atoms_when_clean_eV": -1.46, "largest_move_of_a_slab_atom_Å": 0.08, "wavenumbers_cm-1": "53 85 100 190 217 257 391 412 627 632 662 707 830 923 943 964 970 1008 1091 1149 1188 1284 1368 1374 1486 1524 3057 3060 3079 3092", "poses_and_their_eV_above_it_on_the_structures_mesh": [["C to 2 Ru (×2)", 0.0], ["C to 2 Ru (×2)", 0.02], ["C to 2 Ru (×2)", 0.1], ["C to 3 Ru (×2)", 0.11]], "structure_Å": "C1 0.00 0.00 1.73; C2 0.71 1.24 1.73; C3 1.42 1.65 2.90; H4 1.94 2.61 2.92; C5 1.39 0.84 4.02; H6 1.93 1.15 4.92; C7 0.69 -0.38 4.02; H8 0.69 -1.00 4.92; C9 0.00 -0.81 2.90; H10 -0.57 -1.75 2.93; Ru(s) -1.23 -0.08 0.06; Ru(s) 1.50 -0.04 0.03; Ru(s) 0.16 2.34 0.06"}, "run_times": ["a search for a fragment's poses with the learned potential PET-MAD (74 atoms): 421 s on 16 vCPUs (AMD EPYC).", "relaxations with a learned potential, and not DFT (74 atoms): 14 s on one shared H100.", "rev-vdW-DF2 relaxation of a slab, 5 runs (64 to 74 atoms): 29 to 141 s each on 16 vCPUs (AMD EPYC).", "rev-vdW-DF2 single point on a slab, with a search for lower electronic states, 3 runs (64 to 74 atoms): 18 to 319 s each on 16 vCPUs (AMD EPYC).", "r²SCAN+rVV10 single point on a slab, with a search for lower electronic states, 2 runs (64 to 74 atoms): 115 to 131 s each on 16 vCPUs (AMD EPYC).", "optB88-vdW single point on a slab, with a search for lower electronic states, 2 runs (64 to 74 atoms): 35 to 42 s each on 16 vCPUs (AMD EPYC).", "RPBE single point on a slab, with a search for lower electronic states, 2 runs (64 to 74 atoms): 31 to 49 s each on 16 vCPUs (AMD EPYC).", "rev-vdW-DF2 force constants of an adsorbate by finite differences in the DFT code, 2 runs (74 atoms): 401 to 409 s each on 16 vCPUs (AMD EPYC)."]}